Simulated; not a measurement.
{"formula": "Zr6N", "space_group": "P-31m", "property": "orbital make-up of the electronic states", "method": {"name": "r²SCAN, with Löwdin's projections of the states", "program": "our DFT code", "known_error": "In our tests on 61 crystals, our DFT code and VASP agreed within 0.05 eV on a centre and 1 point on a share nine times in ten, but another choice of orbitals often changes a share by 10 to 60% of itself, and typically moves a centre by 0.1 eV, or by 0.3 for an early metal's d and 0.7 for a metal's p."}, "notes": ["Our DFT code projects the states on free atoms' orbitals, made orthogonal by Löwdin's method, and our own script averages over energy, so counts and shares are approximate.", "A shell's centre is the mean energy of the middle 80% of its filled states, over all its element's atoms, and its marks are the means around their 10% and 90% points. Its count includes its share of the bonds, so a formally empty shell has one too.", "What a shell has below the lowest energy that is counted, as in the 2s bands of N, O and F, is left out, so its count can be short.", "Energies are from the Fermi level, and states are counted down to −12 eV. A shell may have gaps between its marks, so its centre is a mean and needn't be a level. Weight in a distant band can pull a mark far out, and the centre too.", "Densities of states are of both spins, and are converged to about 5%, except beside narrow peaks and in dips. Those at the Fermi level are averaged over about 0.1 eV, so beside a steep edge they take in its tail.", "The rest of the states lies in shells that aren't named, such as most elements' outer s, or in no orbital, as between the atoms. Most metals' empty p shells aren't projected on, so their neighbours' counts and shares take in part of that weight."], "values": {"filled_shells": {"Zr 4d": {"electrons_per_atom": 2.9, "centre_eV": -1.42, "lower_mark_eV": -3.9, "upper_mark_eV": -0.3}, "N 2p": {"electrons_per_atom": 4.1, "centre_eV": -4.88, "lower_mark_eV": -5.3, "upper_mark_eV": -2.4}}, "states_at_the_fermi_level_per_eV_per_atom": 0.84, "mean_states_per_eV_per_atom_in_ranges_from_the_fermi_level": {"−1.5 to 0 eV": 1.09, "−0.3 to 0 eV": 0.75, "0 to 0.3 eV": 0.71, "0 to 1.5 eV": 1.05}, "shares_at_the_fermi_level_percent": {"Zr 4d": 89, "N 2p": 1, "the rest": 10}, "states_at_the_fermi_level_per_eV_per_atom_of_its_element": {"Zr 4d": 0.87, "N 2p": 0.065}}, "structure": {"cell": {"a": 5.686, "c": 5.177}, "sites": [["Zr", "6k", 0.3255, 0, 0.2494], ["N", "1a", 0, 0, 0]], "relaxed_in": "r²SCAN", "starting_structure": "a calculated one, made by putting other elements into a structure from the Materials Project or the Crystallography Open Database and relaxing it with the learned potential PET-OMat"}, "ground_state": {"method": "r²SCAN", "program": "our DFT code", "energy_above_hull_meV_per_atom": 18, "magnetic_order": "none"}, "notes_on_the_results": {"notes": ["Within 1.5 eV of the Fermi level the density of states, per eV and atom and averaged over about 0.1 eV, is highest (1.66) at +1.45 eV. Within 1.5 eV of the Fermi level it is lowest (0.67) at +0.20 eV."]}, "run_times": {"this_property": ["Our DFT code, r²SCAN single point with density of states (7 atoms, 7×7×7 k-mesh, 13×13×13 k-mesh for the density of states): 11 s on 16 vCPUs (AMD EPYC)."]}}